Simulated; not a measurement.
{"formula": "Ni2RuRh", "space_group": "I-4m2", "property": "relaxed structure and formation energy", "method": {"name": "r²SCAN", "program": "dft", "known_error": "On alloys and other crystals with few anions or none in our tests, it missed measured formation enthalpies by 0.05 eV per atom and volumes by 1.5% on average. Its competing phases and elements may have used any of our builds. Put on one zero, their energies agreed within 0.13 meV per atom in nine of ten, but about one magnetic run in fifty ended in another state."}, "notes": ["A learned potential took the relaxation's first steps, and DFT finished it. No distortion of lower symmetry was looked for, except any that an order of spins or orbitals brings, so the crystal may be unstable against one.", "The hull is built from a list of measured and predicted phases of these elements, in the same method. Most of those were relaxed by a learned potential and then loosely by DFT, which in a few left the potential's cell as it was.", "In our tests the cohesive energies of 22 transition metals missed by 0.4 eV per atom on average, and a compound carries its elements' errors in proportion.", "The states at the Fermi level are averaged over about 0.1 eV.", "A label such as Ni1 counts that element's sites, in the structure's order.", "The formation energy is relative to ferromagnetic fcc Ni, hcp Ru and fcc Rh.", "Our list of phases has no other structure of this formula, so none was compared."], "values": {"formation_energy_eV_per_atom": 0.069, "energy_above_hull_meV_per_atom": 74, "cohesive_energy_eV_per_atom": 5.19, "band_gap_eV": 0.0, "states_at_fermi_level_per_eV_per_atom": 0.96, "unenhanced_sommerfeld_coefficient_mJ_per_K2_per_mol_of_atoms": 2.27, "density_g_per_cm3": 11.07, "volume_Å3_per_atom": 12.05, "magnetic_order": "none", "dimensions_of_bonding": 3, "is_polar": false, "nearest_neighbours_Å": {"Ni–Rh": 2.54, "Ni–Ru": 2.54}, "neighbours": {"Ni1": "4 Ru at 2.54 Å, 4 Ni at 2.59 Å and 4 Rh at 2.59 Å [cuboctahedron]", "Ni2": "4 Rh at 2.54 Å, 4 Ni at 2.59 Å and 4 Ru at 2.59 Å [cuboctahedron]", "Ru": "8 Ni (4 at 2.54 and 4 at 2.59 Å) and 4 Rh at 2.59 Å [cuboctahedron]", "Rh": "8 Ni (4 at 2.54 and 4 at 2.59 Å) and 4 Ru at 2.59 Å [cuboctahedron]"}, "shortest_distances_of_other_pairs_Å": {"Ru–Ru": 3.59, "Rh–Rh": 3.59}, "lowest_mixture_of_other_formulas": [{"formula": "Ni4Rh", "space_group": "I4/m", "share_of_atoms": 0.625, "formation_energy_eV_per_atom": -0.002, "structure_is_from": "Alexandria"}, {"formula": "Ru2Rh", "space_group": "Cmcm", "share_of_atoms": 0.375, "formation_energy_eV_per_atom": -0.008, "structure_is_from": "Alexandria"}], "energy_above_that_mixture_meV_per_atom": 74}, "structure": {"cell": {"a": 3.594, "c": 7.464}, "sites": [["Ni", "2a", 0, 0, 0], ["Ni", "2c", 0, 0.5, 0.25], ["Ru", "2b", 0, 0, 0.5], ["Rh", "2d", 0, 0.5, 0.75]], "relaxed_in": "r²SCAN", "before_relaxation": {"source": "a calculated one from the Alexandria database", "space_group": "I-4m2", "cell": {"a": 3.643, "c": 7.541}, "sites": [["Ni", "2a", 0, 0, 0], ["Ni", "2c", 0, 0.5, 0.25], ["Ru", "2b", 0, 0, 0.5], ["Rh", "2d", 0, 0.5, 0.75]]}}, "notes_on_the_results": {"notes": ["No lower state came from starting with parallel or opposed spins."]}, "run_times": {"relaxation_and_ground_state": ["The learned potential PET-OMat, first guess at the structure, which DFT may not use (4 atoms): 15 s on 4 vCPUs (Intel Xeon).", "r²SCAN single point, 15 runs: from 8 s (4 atoms, 972 k-points, light settings) to 44 s (8 atoms, 486 k-points, spin-polarised, light settings) on 4 vCPUs (Intel Xeon), summing to 4.5 min.", "r²SCAN single point, 3 runs (8 atoms, 512 k-points, spin-polarised, light settings): 11 to 48 s each on 16 vCPUs, summing to 80 s.", "r²SCAN relaxation (4 atoms, 800 k-points, 5 steps): 16 s on 4 vCPUs (Intel Xeon).", "r²SCAN relaxation (4 atoms, 4,500 k-points, 4 steps): 8 s on 16 vCPUs (AMD EPYC).", "r²SCAN single point with band energies (4 atoms, 972 k-points, bands at 336 k-points): 23 s on 4 vCPUs (Intel Xeon).", "Together these used 45 vCPU-minutes."]}}